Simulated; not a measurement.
{"formula": "InVO4", "space_group": "I4_1/amd", "property": "Bader charges", "method": {"name": "r²SCAN, with Bader's analysis of the density", "program": "our DFT code", "known_error": "In our tests on over 100 crystals, our DFT code's and VASP's mean charges of an element differed by 0.01 e in the median, and by about 0.3 e at most, in perchlorates, where our DFT code's match a calculation with all the electrons."}, "notes": ["A Bader charge is not an oxidation state: in a salt it's usually smaller, and in an alloy it also counts how the atoms share the space.", "Our own script averages the atoms' charges, and gives any maximum of the density on a bond between two like atoms of a non-metal or metalloid to those atoms.", "The remaining notes are on the crystal's structure and ground state.", "In our tests on thirteen oxides of pentavalent V, the gap in r²SCAN was from 13% narrower than the measured one to 30% wider, and more often wider."], "structure": {"origin_choice": 2, "cell": {"a": 6.807, "c": 6.33}, "sites": [["In", "4a", 0, 0.75, 0.125], ["V", "4b", 0, 0.25, 0.375], ["O", "16h", 0, 0.0551, 0.2051]], "relaxed_in": "r²SCAN", "starting_structure": "a calculated one from the Open Quantum Materials Database"}, "values": {"mean_charges_e": {"In": 2.11, "V": 2.28, "O": -1.1}, "mean_basin_volumes_Å3": {"In": 11.0, "V": 7.3, "O": 13.8}}, "ground_state": {"method": "r²SCAN", "program": "our DFT code", "energy_above_hull_meV_per_atom": 61, "magnetic_order": "none"}, "notes_on_the_results": {"notes": ["The remaining notes are on the crystal's structure and ground state.", "The crystal lies 61 meV per atom above another structure of this formula, a measured one (COD 2106117) in space group Cmcm."]}, "run_times": {"this_property": ["Our DFT code, r²SCAN single point with Bader charges (12 atoms, 256 k-points): 13 s on 4 vCPUs (AMD EPYC)."]}}